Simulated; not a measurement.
{"formula": "BaAl2O(BO3)2", "space_group": "R32", "property": "point defect", "of": {"defect": "Al vacancy"}, "method": {"name": "r²SCAN supercell at one k-point, searched from several starting structures in PBEsol, corrected for its size, and set against HSE06's band edges", "program": "VASP 6.6.1, with our DFT code for the band edges and the permittivity, and pydefect 0.10.1 for the correction", "known_error": "This sort of defect wasn't checked systematically, but donors' levels deeper than 0.1 eV were 0.4 eV from measured ones on average, and anion vacancies' 0.6 eV; formation energies were 0.5 eV off for Schottky and Frenkel pairs, nearly all in halides, and a like calculation of neutral oxygen vacancies was 0.8 eV off."}, "notes": ["Charges from +3 to −3 were calculated, in a supercell of 48 atoms whose images lie 10.0 Å apart. There, at one mean-value k-point, away from Γ, VASP relaxed 41 defect structures with PBEsol, and then, with r²SCAN, the best at each charge that the defect held. A relaxation stops, often at its first step in the second functional, once it is predicted to gain under 4 meV more in the first or 8 meV in the second, and that gain is counted. One that runs out of steps may have up to 50 meV left. The size correction (after Kumagai and Oba) uses a static permittivity of 4.9 to 6.2 by axis.", "Each charge's spin was chosen at a k-point that splits degenerate levels, and in PBEsol unless another came close there, so a higher one may be the true one. Only the nearest neighbours are listed, so longer bonds may be left out.", "The remaining notes are on the crystal's structure and ground state.", "The gap in r²SCAN is typically 20 to 30% too narrow, by our tests."], "caution": "Some of these results are doubtful; see the notes after them.", "structure": {"cell": {"a": 5.022, "c": 24.519}, "sites": [["Ba", "3a", 0, 0, 0], ["Al", "6c", 0, 0, 0.4315], ["B", "6c", 0, 0, 0.2632], ["O", "3b", 0, 0, 0.5], ["O", "18f", 0.0269, 0.5748, 0.9328]], "relaxed_in": "r²SCAN", "starting_structure": "a calculated one from the Materials Project"}, "values": {"stable_charges": null, "transition_levels": null, "formation_energy_with_fermi_level_at_valence_band_top_eV": null, "formation_energy_with_fermi_level_in_mid_gap_eV": null}, "ground_state": {"method": "r²SCAN", "program": "our DFT code", "energy_above_hull_meV_per_atom": 18, "magnetic_order": "none"}, "notes_on_the_results": {"notes": ["The band edges are HSE06's, by our DFT code, 6.4 eV apart. Aligned by the mean electrostatic potential, HSE06's valence-band top lies 0.82 eV below r²SCAN's, and its conduction-band bottom 0.31 eV above r²SCAN's, whose gap is 5.26 eV with the supercell's settings. Unless it is said below, a deep level stays put while those edges move, so its depth changes by that edge's shift.", "The defect's levels aren't settled, since at a charge of 0 a run didn't finish or didn't settle.", "The study goes on without counting those runs of the defect, so none of the numbers below is settled. As the Fermi level rises through the gap, the defect's charge goes from +2 to +1, then 0, then −1, then −2, then −3. (+2/+1) lies 0.17 eV above the valence-band top and 6.22 eV below the conduction-band bottom. (+1/0) lies 1.06 eV above the valence-band top and 5.33 eV below the conduction-band bottom. (0/−1) lies 1.96 eV above the valence-band top and 4.43 eV below the conduction-band bottom. (−1/−2) lies 3.81 eV above the valence-band top and 2.58 eV below the conduction-band bottom. (−2/−3) lies 4.89 eV above the valence-band top and 1.50 eV below the conduction-band bottom.", "At a charge of −3, one O atom nearby moves 1.0 Å away from the site, and then has 1 B at 1.32 Å, while 2 other O atoms move 0.9 to 1.0 Å away from the site. At a charge of −2, with one unpaired electron and 94% of the atoms' spin on one O, its 4 nearest O (at first 1.68 to 1.77 Å away) move by up to 0.6 Å outwards. At a charge of −1, one O atom nearby moves 2.4 Å, into the empty site, and then has 1 O at 1.47 Å and 1 Al at 1.79 Å, while one other O atom moves 1.9 Å. At a charge of 0, with one unpaired electron and 67% of the atoms' spin on three O, one O atom nearby moves 1.7 Å, and then has 1 O at 1.40 Å and 1 B at 1.47 Å, while one other O atom moves 1.1 Å. At a charge of +1, with two unpaired electrons and 75% of the atoms' spin on four O, one O atom nearby moves 1.8 Å, and then has 1 O at 1.34 Å and 1 B at 1.53 Å, while one other O atom moves 1.1 Å.", "Formation energy, not settled: 4.22 eV with the Fermi level in mid-gap (4.23 eV at the valence-band top and −3.05 eV at the conduction-band bottom), under the conditions of growth that favour the defect most, with a chemical potential, counted from the element at 0 K, of −6.62 eV for Al, in equilibrium with O₂ gas at 1000 K and 1 bar and solid Al₂O₃ from the Materials Project. Under the conditions that favour it least, it costs 4.89 eV more. Where the energy is below zero, the defect would form until it had moved the Fermi level. These energies put the crystal 18 meV per atom above its competing phases of other formulas, which is within the functional's error, so it is taken as level with them, which narrows the chemical potentials' range or fixes them.", "At a charge of −2 the defect can capture a hole from the valence-band top, which frees 3.81 eV. Its luminescence isn't settled, since the run at a charge of −1 with the atoms held didn't finish.", "At a charge of +3, 0 and −1 at least one starting structure didn't settle, or rearranged the whole cell, and is left out. At a charge of −1 or above, the vacancy's holes can bond the anions around it in many ways. So further starting structures brought those anions together, or moved one towards the empty site. The most promising new structures, if any, were also relaxed in r²SCAN, and count where it finds them clearly lower. A still lower one isn't ruled out. That near the valence-band top, and at so high a charge, (+2/+1) may not lie in the gap at all, given the error of the correction for the cell's size."]}, "run_times": {"this_property": ["Our DFT code, r²SCAN single point (12 atoms, 64 k-points): 7 s on 4 vCPUs (AMD EPYC).", "Our DFT code, HSE06 single point with band energies (12 atoms, 32 k-points, bands at 1 k-point): 22 s on 16 vCPUs (AMD EPYC).", "Our DFT code, r²SCAN single point with band energies (12 atoms, 108 k-points, bands at 4 k-points): 10 s on 4 vCPUs (AMD EPYC).", "Our DFT code, r²SCAN DFPT Γ-point phonons, permittivity and Born charges with their ground state (12 atoms, 64 k-points, further k-points of its own for the field's response): 19 s on 16 vCPUs (AMD EPYC).", "pydefect, finite-size charge corrections, 46 runs: 2 to 3 s each on 4 vCPUs (AMD EPYC), summing to 1.9 min.", "Its runs, timed or not, include those on the perfect crystal, and any on an element, but not those behind its hull of competing phases."]}}